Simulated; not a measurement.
{"formula": "Sr2PdGa3", "space_group": "Pmm2", "property": "plasma frequency and Fermi velocity", "method": {"name": "r²SCAN", "program": "The DFT code and BoltzTraP2 26.3.1", "known_error": "In our tests on 28 metals, its plasma frequencies missed the measured ones by 13% in the median and were mostly too high, most of all in the magnets Fe and FeSn, at 1.7 and 2.6 times the measured."}, "notes": ["BoltzTraP2 interpolated the bands from 595 irreducible k-points. The sums over the Fermi surface are at 300 K, without spin–orbit coupling. The plasma frequency is Drude's, unscreened. All electrons are taken to have one mean free path λ, which isn't calculated. Correlations that make electrons heavier are left out."], "structure": {"cell": {"a": 4.607, "b": 4.33, "c": 7.571}, "sites": [["Sr", "1a", 0, 0, 0], ["Sr", "1b", 0, 0.5, 0.4903], ["Pd", "1c", 0.5, 0, 0.3276], ["Ga", "1c", 0.5, 0, 0.6626], ["Ga", "1d", 0.5, 0.5, 0.1596], ["Ga", "1d", 0.5, 0.5, 0.8253]], "relaxed_in": "r²SCAN", "starting_structure": "a calculated one from the Alexandria database"}, "values": {"plasma_frequency_eV": 4.21, "rms_fermi_velocity_1e5_m_per_s": 5.46, "resistivity_times_mean_free_path_1e-16_ohm_m2": 17.5, "lowest_plasma_frequency_eV": 3.43, "highest_plasma_frequency_eV": 4.66, "resistivity_times_mean_free_path_along_best_axis_1e-16_ohm_m2": 16.6, "resistivity_times_mean_free_path_along_worst_axis_1e-16_ohm_m2": 18.9}, "ground_state": {"method": "r²SCAN", "program": "dft", "energy_above_hull_meV_per_atom": 41, "magnetic_order": "none"}, "notes_on_the_results": {"notes": ["The plasma frequency is 4.66 eV along c, 4.44 along b and 3.43 along a, with a root mean square of 4.21. On their own k-mesh, these sums have 0.57 states per eV and atom at the Fermi level.", "The resistivity times λ is 16.6 × 10⁻¹⁶ Ω m² along b, 17.2 along c and 18.9 along a, with a harmonic mean of 17.5."]}, "run_times": {"this_property": ["r²SCAN single point with band energies (6 atoms, 280 k-points, bands at 96 k-points): 37 s on 4 vCPUs (Intel Xeon).", "r²SCAN single point with band energies, 4 runs (6 atoms, 280 k-points): from 5 s (bands at 234 k-points) to 18 s (bands at 595 k-points) on 16 vCPUs, summing to 45 s.", "BoltzTraP2, band interpolation and Boltzmann transport, 3 runs (6 atoms, 6 bands): from 6 s (96 irreducible k-points) to 8 s (595 irreducible k-points) on 4 vCPUs (Intel Xeon), summing to 21 s.", "Together these used 16 vCPU-minutes."]}}